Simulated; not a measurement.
{"formula": "Ba2AgInTe5", "space_group": "Cmc2_1", "property": "band gap under pressure", "method": {"name": "r²SCAN+rVV10, from cells of slightly less and more volume with the shape and atoms relaxed, at 0 K", "program": "dft", "known_error": "In our tests of r²SCAN on nine mostly stiff crystals without moments, the gap's dE/d ln V was on average 1.0 eV from the measured one and its dE/dP 7 meV per GPa, though a soft crystal's error per GPa can be many times that."}, "notes": ["The slopes leave out spin–orbit coupling, which can change them.", "The remaining notes are on the crystal's structure and ground state.", "r²SCAN+rVV10 puts Cu's and Ag's filled d levels too high, so such a compound's gap is typically 0.6 to 1.1 eV too narrow, and can close."], "caution": "Some of these results are doubtful; see the notes after them.", "structure": {"cell": {"a": 4.811, "b": 21.367, "c": 13.002}, "sites": [["Ag", "4a", 0, 0.2466, 0], ["Ba", "4a", 0, 0.0649, 0.3713], ["Ba", "4a", 0, 0.1548, 0.7189], ["In", "4a", 0, 0.4268, 0.5366], ["Te", "4a", 0, 0.0189, 0.1144], ["Te", "4a", 0, 0.2983, 0.5732], ["Te", "4a", 0, 0.318, 0.8092], ["Te", "4a", 0, 0.375, 0.0335], ["Te", "4a", 0, 0.4435, 0.3255]], "relaxed_in": "r²SCAN+rVV10", "starting_structure": "a calculated one from the Alexandria database"}, "values": {"gap_slope_with_pressure_meV_per_GPa": 21.8, "gap_slope_with_log_volume_eV": -0.66, "least_direct_gap_slope_with_log_volume_eV": -0.71, "hydrostatic_bulk_modulus_GPa": 30.4}, "ground_state": {"method": "r²SCAN+rVV10", "program": "dft", "energy_above_hull_meV_per_atom": 81, "band_gap_eV": 0.55, "band_gap_with_spin_orbit_eV": 0.51, "magnetic_order": "none"}, "notes_on_the_results": {"notes": ["With 2% less and more volume (steps of 0.02 in ln V), and the shape and atoms relaxed, the pressure changes by +0.64 and −0.58 GPa, which is a bulk modulus of 30.4 GPa. Each 1% of volume changes a by 0.26%, b by 0.30% and c by 0.45%.", "The r²SCAN+rVV10 gap changes by +15 meV when squeezed and by −11 meV when stretched, so dE/d ln V is −0.66 eV and dE/dP is 21.8 meV per GPa.", "The least direct gap changes by +17 meV when squeezed and by −12 meV when stretched, so its dE/d ln V is −0.71 eV and its dE/dP is 23.4 meV per GPa.", "Its elastic constants didn't settle whether the structure is mechanically stable, and these results are for it with its symmetry kept.", "A slope of under 1 eV in the volume is within the method's error, so even its sign is unsure."]}, "run_times": {"this_property": ["r²SCAN+rVV10 relaxation in a fixed cell, 8 runs (18 atoms, 81 k-points): from 54 s (4 steps) to 3.3 min (7 steps) on 16 vCPUs (Intel Xeon), summing to 15 min.", "r²SCAN+rVV10 single point with band energies, 3 runs (18 atoms, 40 k-points, bands at 24 k-points): 11 to 12 s each on 16 vCPUs (AMD EPYC), summing to 35 s.", "Together these used 4.2 vCPU-hours."]}}